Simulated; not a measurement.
{"material": "amorphous SiO₂/largely crystalline HfO₂ with an oxide layer of C, at 3.6×10¹⁴ cations/cm²", "family": "thinner and thicker dipole layers between amorphous silica and largely crystalline hafnia", "design": {"dopant": "C", "codopant": null, "share": 50, "cations": 4}, "added_cations_1e14_per_cm2": {"C": 3.63}, "method": "Learned potentials made this structure. NEP89 quenched the two films, and PET-MAD relaxed them, and then, with every mass set to 25 u, melted the middle of the stack at 5000 K, held it at 3200 K for 4.5 ps, cooled it to 1400 K in 9 ps and then to 100 K, and relaxed it. r²SCAN at 500 eV (PAW, Γ point, dipole correction) then relaxed it for up to 12 steps, towards 0.12 eV/Å. Atoms tagged 0 stayed where the potentials put them, and those tagged 2 moved as one body. The undoped stacks' and crystalline oxides' values were calculated beforehand in the DFT code, with the same PAW files. A threshold shift is the vacuum step of a blank, which is the same stack with a layer of HfO₂, less this stack's. In trials with C alone, at eight cations a cell, no chain of bonds joined the silica to the hafnia in 12 of 16 cells. The shift of such a cell is that of two separate faces with the oxide between them, and not of a bonded gate stack. About half of the carbon was free CO₂. The blank's layer has as many cations as this one. What HSE06 adds to the blank is taken from a blank with eight. No cell was tested for whether bonds still join the silica to the hafnia.", "check_against_measurements": "At this dose the method failed its check. With La, Al and Y, mean shifts from the blank were 0.165 V off, where predicting no shift gives 0.166, though the three came out in the measured order. From the stack with no layer, which wasn't the check's zero, they were 0.05 V off. The measured values were interpolated or scaled from other doses, and the other elements and quantities are unchecked at this one. No measured shift was compared for C.", "limits": "There is no silicon channel, gate metal or fixed charge, and the layer was put at the interface by hand. The potentials have no explicit long-range electrostatics. PET-MAD's energies favour large dipoles more than r²SCAN's do, so it probably exaggerates differences between layers. The slab's free faces can set its gap. The melt's height is fixed by an assumed volume for each oxide, which the added thickness mostly repeats.", "note": "This is one small glass. Its step scatters from glass to glass by 0.6 to 1.2 V, depending on the layer, so only the mean of many is a prediction. A state's shares are as the DFT code divides it among the atoms, and another division would give other shares.", "zero_of_the_shifts": "The blank only adds HfO₂ to HfO₂, which should shift nothing, yet its vacuum step lies 0.21 ± 0.05 V from that of the stack with no layer, for an unknown cause. So the zero of these shifts is unsure by about that much, and those from the blank were mostly more negative than the measured ones.", "r2SCAN": {"vacuum_step_hafnia_less_silica_eV": -0.967, "slab_gap_eV": 3.683, "highest_filled_state_shares": {"Si": 0.0, "O": 0.95, "Hf": 0.05, "C": 0.0}, "lowest_empty_state_shares": {"Si": 0.0, "O": 0.37, "Hf": 0.61, "C": 0.02}, "threshold_shift_V": 0.301, "largest_force_left_eV_per_angstrom": 0.119, "dopants": {"C": {"effective_coordination_number": 2.42, "oxygen_bond_angstrom": 1.218, "share_of_its_oxygens_on_Si": 0.0, "share_of_its_oxygens_on_Hf": 0.6}}, "Si_O_Si_bridges": 45, "oxygens_on_one_Si": 6, "O_O_bonds": 0}, "structure_from_the_learned_potentials": {"cell_angstrom": [10.5, 10.5, 28.0], "elements": "Si O Si O O O O O O Si O O Si O O O Si O O O Si O O O Si O O O O O Si O Si Si Si Si Si Si O O O O O Si Si O O O Si O O Si O Si Si O O Si O Si O O O O Si O O O O O Si O O O O Hf O O O O Hf O O Hf O Hf Hf O O O O O Hf O Hf O Hf O Hf Hf Hf O Hf O Hf O Hf O Hf O O Hf O O Hf O Hf O O O O O O Hf Hf Hf Hf O O O O Hf O O O O O O O O O Hf O O O O O C C O O O C C O O", "tags": "110101100111101110000000111110101111000111001001001010011001101110010001122221121222121211112112111212122211222112112211121112211222222211112212111111111111", "positions_angstrom": [[8.652, 4.984, 13.506], [8.402, 3.577, 12.697], [9.562, 9.841, 6.336], [10.118, 7.348, 11.406], [8.583, 8.67, 5.728], [10.219, 5.401, 13.484], [2.051, 1.441, 11.698], [3.155, 3.699, 7.891], [9.185, 4.072, 5.631], [0.849, 4.261, 13.689], [3.02, 10.09, 10.144], [0.625, 9.78, 11.19], [7.924, 8.526, 9.407], [2.905, 9.26, 7.624], [4.278, 7.885, 9.638], [5.47, 3.357, 9.492], [2.968, 8.781, 9.185], [1.441, 1.63, 7.327], [7.373, 2.01, 5.811], [2.531, 6.176, 7.341], [7.741, 3.559, 6.262], [5.068, 5.57, 7.621], [2.299, 7.861, 5.4], [6.284, 1.317, 8.082], [2.106, 10.382, 11.462], [1.42, 2.98, 9.661], [7.285, 9.825, 10.188], [3.522, 3.519, 11.325], [7.647, 0.985, 12.34], [8.574, 0.166, 7.353], [7.225, 9.994, 11.832], [7.752, 3.458, 7.918], [4.238, 6.605, 10.698], [6.81, 2.623, 8.946], [5.052, 3.882, 10.975], [7.487, 2.526, 11.862], [7.122, 0.737, 6.826], [2.515, 6.272, 5.723], [0.587, 4.054, 7.346], [4.146, 1.45, 14.15], [5.957, 3.074, 12.062], [3.312, 5.611, 9.739], [2.121, 0.061, 5.423], [1.067, 1.28, 5.758], [8.534, 7.4, 11.823], [4.037, 5.784, 5.246], [10.129, 0.573, 5.423], [1.59, 7.974, 9.59], [3.575, 5.255, 8.175], [0.416, 9.106, 6.848], [5.386, 5.48, 11.055], [7.108, 8.424, 6.427], [7.957, 6.249, 12.78], [5.492, 5.781, 6.06], [1.964, 9.177, 6.298], [7.687, 7.289, 10.437], [4.552, 3.525, 15.082], [1.657, 3.068, 8.063], [7.347, 8.009, 7.986], [2.013, 2.944, 11.17], [9.538, 8.76, 9.296], [6.373, 9.893, 6.268], [2.286, 4.826, 14.126], [1.011, 3.648, 12.2], [0.232, 8.441, 10.355], [0.985, 2.749, 5.049], [1.237, 5.369, 5.175], [7.762, 2.453, 10.255], [6.233, 7.219, 5.794], [6.572, 4.59, 5.734], [0.334, 4.105, 5.746], [8.254, 8.881, 12.466], [3.983, 10.075, 18.256], [2.351, 8.116, 21.131], [0.588, 3.183, 22.946], [4.1, 7.002, 21.418], [5.846, 5.596, 20.932], [10.26, 9.316, 18.356], [3.326, 6.198, 16.822], [7.604, 0.376, 22.883], [5.734, 0.738, 18.748], [4.096, 3.187, 22.944], [0.594, 0.374, 22.889], [4.094, 1.752, 21.419], [5.701, 6.007, 15.006], [0.6, 7.0, 21.424], [9.297, 7.309, 18.31], [7.592, 3.185, 22.942], [8.265, 7.708, 16.404], [5.781, 7.67, 17.184], [4.535, 2.227, 19.298], [7.622, 2.729, 15.984], [9.342, 4.335, 22.519], [7.363, 9.94, 18.096], [4.284, 8.823, 13.39], [2.338, 0.339, 20.934], [6.959, 9.201, 16.33], [0.696, 1.083, 19.303], [7.042, 5.938, 16.484], [2.342, 4.334, 22.519], [9.546, 3.654, 16.457], [5.844, 2.867, 21.124], [3.743, 5.826, 14.955], [4.093, 5.626, 22.885], [0.59, 1.749, 21.417], [4.106, 8.435, 22.946], [3.969, 8.314, 16.826], [0.495, 6.768, 19.297], [5.845, 4.336, 22.513], [7.6, 8.435, 22.944], [5.85, 8.119, 21.122], [9.244, 0.579, 18.752], [7.622, 0.546, 15.558], [9.343, 5.595, 20.938], [2.26, 6.115, 18.632], [3.283, 7.768, 14.893], [9.353, 9.588, 22.515], [9.354, 8.117, 21.13], [4.123, 6.319, 19.373], [1.782, 10.394, 16.522], [9.619, 1.942, 17.406], [0.605, 8.432, 22.951], [9.012, 5.41, 17.421], [5.02, 4.405, 19.274], [1.935, 10.054, 18.886], [7.595, 1.751, 21.413], [5.853, 9.584, 22.514], [7.741, 7.136, 19.311], [2.309, 2.484, 17.169], [5.847, 0.342, 20.932], [7.591, 5.628, 22.891], [7.6, 7.002, 21.418], [4.097, 0.376, 22.887], [2.341, 2.863, 21.134], [9.348, 0.342, 20.928], [2.336, 5.591, 20.936], [5.763, 9.642, 12.402], [2.328, 8.172, 18.11], [3.062, 4.151, 18.498], [5.134, 9.372, 15.354], [0.594, 5.624, 22.896], [2.351, 9.585, 22.519], [7.514, 1.633, 19.346], [9.342, 2.87, 21.126], [0.22, 3.342, 14.886], [8.224, 4.902, 15.066], [6.133, 4.71, 17.799], [4.342, 2.48, 14.613], [7.12, 1.589, 16.119], [3.925, 7.21, 12.181], [0.089, 10.267, 14.948], [1.101, 4.363, 17.595], [0.918, 10.343, 15.734], [2.141, 3.55, 17.699], [2.728, 9.782, 12.826], [6.018, 1.44, 16.817]]}, "structure_after_r2SCAN": {"cell_angstrom": [10.5, 10.5, 28.0], "elements": "Si O Si O O O O O O Si O O Si O O O Si O O O Si O O O Si O O O O O Si O Si Si Si Si Si Si O O O O O Si Si O O O Si O O Si O Si Si O O Si O Si O O O O Si O O O O O Si O O O O Hf O O O O Hf O O Hf O Hf Hf O O O O O Hf O Hf O Hf O Hf Hf Hf O Hf O Hf O Hf O Hf O O Hf O O Hf O Hf O O O O O O Hf Hf Hf Hf O O O O Hf O O O O O O O O O Hf O O O O O C C O O O C C O O", "tags": "110101100111101110000000111110101111000111001001001010011001101110010001122221121222121211112112111212122211222112112211121112211222222211112212111111111111", "positions_angstrom": [[8.69, 4.791, 13.426], [8.494, 3.456, 12.504], [9.562, 9.841, 6.336], [10.132, 7.35, 11.439], [8.583, 8.67, 5.728], [10.255, 5.203, 13.574], [2.103, 1.414, 11.745], [3.155, 3.699, 7.891], [9.185, 4.072, 5.631], [0.815, 3.97, 13.579], [3.006, 10.074, 10.158], [0.586, 9.804, 11.147], [7.932, 8.454, 9.415], [2.905, 9.26, 7.624], [4.258, 7.861, 9.66], [5.472, 3.337, 9.468], [2.958, 8.774, 9.19], [1.441, 1.63, 7.327], [7.373, 2.01, 5.811], [2.531, 6.176, 7.341], [7.741, 3.559, 6.262], [5.068, 5.57, 7.621], [2.299, 7.861, 5.4], [6.284, 1.317, 8.082], [2.076, 10.356, 11.471], [1.448, 2.878, 9.634], [7.269, 9.731, 10.193], [3.532, 3.501, 11.31], [7.55, 0.881, 12.324], [8.574, 0.166, 7.353], [7.149, 9.882, 11.828], [7.752, 3.458, 7.918], [4.222, 6.545, 10.671], [6.81, 2.608, 8.926], [5.069, 3.84, 10.954], [7.48, 2.414, 11.806], [7.122, 0.737, 6.826], [2.515, 6.272, 5.723], [0.587, 4.054, 7.346], [4.132, 1.044, 14.247], [5.979, 3.033, 12.03], [3.278, 5.584, 9.729], [2.121, 0.061, 5.423], [1.067, 1.28, 5.758], [8.544, 7.314, 11.834], [4.037, 5.784, 5.246], [10.129, 0.573, 5.423], [1.585, 7.964, 9.602], [3.575, 5.255, 8.175], [0.416, 9.106, 6.848], [5.398, 5.442, 11.0], [7.108, 8.424, 6.427], [8.038, 6.121, 12.777], [5.492, 5.781, 6.06], [1.964, 9.177, 6.298], [7.724, 7.198, 10.43], [4.484, 3.155, 15.134], [1.657, 3.068, 8.063], [7.347, 8.009, 7.986], [2.036, 2.888, 11.131], [9.536, 8.705, 9.29], [6.373, 9.893, 6.268], [2.297, 4.357, 14.033], [0.929, 3.628, 12.006], [0.223, 8.431, 10.36], [0.985, 2.749, 5.049], [1.237, 5.369, 5.175], [7.745, 2.323, 10.208], [6.233, 7.219, 5.794], [6.572, 4.59, 5.734], [0.334, 4.105, 5.746], [8.148, 8.76, 12.506], [3.972, 9.457, 17.964], [2.334, 7.377, 20.777], [0.571, 2.444, 22.592], [4.083, 6.263, 21.064], [5.829, 4.857, 20.578], [10.339, 8.708, 18.075], [3.394, 5.688, 16.463], [7.587, -0.363, 22.529], [5.749, 0.089, 18.39], [4.079, 2.448, 22.591], [0.578, -0.365, 22.535], [4.077, 1.012, 21.066], [5.718, 5.593, 14.79], [0.583, 6.26, 21.071], [9.315, 6.66, 18.044], [7.575, 2.446, 22.588], [8.353, 7.104, 16.152], [5.851, 7.162, 16.947], [4.522, 1.535, 18.931], [7.642, 2.146, 15.561], [9.326, 3.596, 22.166], [7.457, 9.335, 17.74], [4.205, 8.687, 13.337], [2.322, -0.4, 20.581], [7.06, 8.594, 15.994], [0.69, 0.491, 18.964], [6.993, 5.415, 16.343], [2.325, 3.595, 22.166], [9.499, 3.097, 16.182], [5.827, 2.128, 20.771], [3.771, 5.517, 14.562], [4.076, 4.887, 22.532], [0.573, 1.01, 21.064], [4.09, 7.696, 22.592], [4.01, 7.783, 16.625], [0.517, 6.073, 18.958], [5.828, 3.597, 22.16], [7.583, 7.696, 22.59], [5.834, 7.38, 20.769], [9.25, -0.026, 18.406], [7.67, -0.052, 15.212], [9.326, 4.856, 20.585], [2.274, 5.464, 18.223], [3.236, 7.444, 14.709], [9.336, 8.848, 22.161], [9.337, 7.378, 20.777], [4.114, 5.618, 19.019], [1.802, 9.754, 16.19], [9.586, 1.358, 17.084], [0.588, 7.693, 22.598], [9.009, 4.787, 17.215], [4.99, 3.686, 18.934], [1.873, 9.408, 18.554], [7.578, 1.012, 21.06], [5.836, 8.845, 22.161], [7.686, 6.452, 18.94], [2.25, 1.854, 16.716], [5.831, -0.397, 20.578], [7.574, 4.889, 22.538], [7.583, 6.263, 21.065], [4.08, -0.363, 22.534], [2.324, 2.124, 20.78], [9.332, -0.397, 20.574], [2.32, 4.852, 20.582], [5.662, 9.507, 12.31], [2.329, 7.537, 17.825], [3.1, 3.499, 18.016], [5.181, 8.92, 15.186], [0.577, 4.885, 22.542], [2.335, 8.846, 22.166], [7.506, 0.976, 19.013], [9.325, 2.13, 20.772], [0.146, 2.892, 14.586], [8.152, 4.464, 14.901], [6.16, 4.024, 17.53], [4.293, 2.092, 14.698], [7.167, 0.999, 15.752], [3.857, 7.023, 12.183], [0.056, 9.746, 14.657], [1.106, 3.762, 17.194], [0.91, 9.762, 15.419], [2.136, 2.925, 17.251], [2.626, 9.656, 12.815], [6.104, 0.854, 16.505]]}, "run_times": ["melt and quench of 2 cells with the learned potential PET-MAD, 64 runs (156 atoms): 2,138 to 4,787 s each on 4 vCPUs (AMD EPYC, Intel Xeon).", "r²SCAN relaxation, 121 runs (156 atoms): 128 to 679 s each on 16 vCPUs (AMD EPYC, Intel Xeon).", "HSE06 single point, 3 runs (156 atoms): 426 to 552 s each on 16 vCPUs (AMD EPYC)."]}